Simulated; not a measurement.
{"material": "amorphous Ga₂O₃", "defect": "interstitial Ti", "method": "These results are calculated by density functional theory, in the hybrid HSE06 unless a key names another functional. The film is modelled by 6 periodic cells, with no surface, which were chosen from 8 for a low energy and a wide gap. First the learned potential PET-MAD-S 1.6 quenched them from the melt at about 50 K/ps, with springs to keep hot anions from pairing. r²SCAN then aged each by keeping whichever of over 100 local disturbances lowered it, and r²SCAN+rVV10 relaxed it to zero stress. Plain r²SCAN then relaxed its atoms once more. Each site is a random hollow of a cell. The film only relaxes about the defect, and isn't melted or annealed with it, so an impurity that was there during growth may be bonded otherwise. The search can move the defect by a bond or more, and to another place at each charge. Our plane-wave PAW DFT code relaxed each charge at fixed volume and spin, first in r²SCAN (500 eV) from distorted starts and from the neighbouring charges' structures, and then in HSE06 (450 eV) from the best of those, at the k-point (¼, ¼, ¼), with Γ too for the band edges. Spin–orbit coupling and zero-point motion are left out. Charged cells have Kumagai and Oba's correction, and vertical levels that of Gake et al., both in our own code, with the film's dielectric constants from perturbation theory in r²SCAN, at Γ in one to three of its cells.", "known_error": "In our tests, mostly on vacancies, H and main-group guests in oxides and nitrides, a site's thermodynamic level in HSE06 moved by 0.05 eV in VASP at the same structures (root mean square), by 0.2 in a cell four times as large, and by 0.2 with 60% more starts, which moved a mean of six sites by 0.1. Most hardly moved, and a few by 1 eV or more. Those starts moved HSE06's vertical levels by 0.4 eV, and formation energies in both HSE06 and r²SCAN by 0.2, apart from two sites in Si₃N₄. Where we compared them, HSE06's gaps of such cells lay from about 1.5 eV under measured ones (SiO₂ and AlN) to about 1 over (Nb₂O₅), so whether a level near an edge is in a real film's gap isn't settled.", "check_against_measurements": "In HSE06, eleven vertical levels in amorphous oxides were 0.9 eV from measured absorption, photoemission and detrapping energies (root mean square), which misses our bar of 0.6, though an absorption also has the attraction that these leave out. The error in a change was 1.2 eV, against 2.1 for predicting none. HSE06's thermodynamic levels in two silicate glasses failed against redox potentials in melts: under 80% of pairs were in order, and changes were worse than predicting none. A melt compensates each charge and these cells don't, and the errors follow the defect's charge, by about 1 eV for each unit.", "definitions": "A level is the Fermi level at which two relaxed charges are equal in energy, whatever barrier lies between them. A vertical level keeps the atoms of its first charge, and has no attraction between electron and hole. Each method's edges are its own highest filled and lowest empty levels of the same cell with nothing added. They can be tail states, and they and the film's own traps can lie on the miscoordinated atoms that a fast quench leaves. U is the level at which a charge gains an electron less that at which it loses one. It is given only at sites where every carrier is on or beside the defect, and the spin on the Ti changes in both steps with no bond between anions made or broken, so its mean needn't be the difference of the mean levels. A carrier counts as spread if under about half of it lies in a sphere of 15 atoms' volume. So small a cell can't hold a shallow, hydrogen-like state. A state with no unpaired electron is spin-restricted. Each method has its own state of each charge, which is the lowest that it found, except that one with a spread carrier has to be 0.7 eV lower to count, and one with a carrier trapped elsewhere 0.5 eV. Charges that weren't tried can be lower, as the film itself can trap further carriers. A bond is any contact within 0.45 Å of the covalent radii's sum that no third atom bridges at over 80°. Formation energies have the Fermi level at the method's own valence edge, and exchange atoms with ω-Ti. They leave out what the glass itself gained, where undoing the defect shows a gain. If the Ti held all the change, its formal valence would be the charge. An atom's spin or share is that in its Voronoi cell.", "charges_tried": ["+3", "+2", "+1", "0"], "charges_left_out_as_too_large_for_the_cell": ["+4"], "site": "4 of 6", "place_angstrom": [1.63, 5.62, 7.78], "the_host_cells_atoms_by_number_of_bonds_in_r2scan": {"Ga": {"4": 15, "5": 23, "6": 4}, "O": {"3": 53, "4": 10}}, "structure_before_relaxing_made_from_the_r2scan_host": {"lattice_angstrom": [[10.569, -0.073, -0.268], [-0.071, 10.594, 0.08], [-0.266, 0.076, 10.57]], "positions_angstrom": {"Ga1": [5.75, 8.42, 4.75], "Ga2": [0.6, 3.63, 4.98], "Ga3": [1.84, 9.27, 3.07], "Ga4": [3.6, 7.51, 6.93], "Ga5": [6.19, 9.57, 7.2], "Ga6": [1.08, 9.78, 0.24], "Ga7": [9.38, 9.26, 2.07], "Ga8": [5.06, 2.81, 3.34], "Ga9": [3.12, 1.49, 0.92], "Ga10": [7.86, 6.61, 6.37], "Ga11": [5.91, 2.19, 6.37], "Ga12": [7.28, 0.48, 4.23], "Ga13": [10.01, 6.97, 4.43], "Ga14": [1.47, 3.83, 9.96], "Ga15": [7.93, 7.07, 0.19], "Ga16": [7.8, 3.69, 4.24], "Ga17": [5.35, 0.47, 9.79], "Ga18": [3.54, 5.74, 9.87], "Ga19": [9.54, 4.31, 1.7], "Ga20": [6.12, 4.52, 1.06], "Ga21": [9.98, 2.07, 9.99], "Ga22": [9.15, 9.82, 6.56], "Ga23": [0.94, 1.61, 7.55], "Ga24": [0.95, 8.21, 8.66], "Ga25": [3.84, 2.69, 8.31], "Ga26": [8.58, 10.05, 9.67], "Ga27": [7.16, 2.46, 9.34], "Ga28": [0.76, 6.53, 0.89], "Ga29": [4.34, 7.13, 2.34], "Ga30": [9.33, 5.62, 9.03], "Ga31": [4.71, 10.16, 2.38], "Ga32": [2.49, 4.43, 2.23], "Ga33": [7.83, 1.65, 1.48], "Ga34": [2.11, 6.01, 4.49], "Ga35": [7.45, 6.41, 3.06], "Ga36": [10.12, 1.03, 3.78], "Ga37": [4.97, 4.96, 5.73], "Ga38": [6.31, 5.44, 8.51], "Ga39": [8.95, 3.47, 7.28], "Ga40": [2.84, 1.27, 5.24], "Ga41": [1.12, 9.18, 5.79], "Ga42": [4.0, 8.6, 9.93], "O43": [0.43, -0.04, 6.88], "O44": [8.92, 7.64, 2.99], "O45": [-0.41, 0.32, 0.46], "O46": [7.54, 6.81, 8.97], "O47": [5.89, 4.25, 4.35], "O48": [6.12, 6.02, 6.78], "O49": [4.56, 4.07, 2.01], "O50": [2.29, 5.37, 0.38], "O51": [9.59, 3.0, 3.75], "O52": [5.73, 6.98, 3.63], "O53": [3.86, 1.63, 9.93], "O54": [7.19, 0.71, 10.33], "O55": [4.38, 1.34, 2.3], "O56": [2.17, 10.56, 1.52], "O57": [2.04, 2.95, 1.13], "O58": [0.43, 5.53, 5.16], "O59": [4.7, 8.76, 6.19], "O60": [2.31, 4.08, 4.12], "O61": [7.86, 4.58, 2.51], "O62": [4.3, 7.1, 0.54], "O63": [6.68, 6.37, 1.3], "O64": [6.91, 2.1, 3.29], "O65": [10.26, 9.3, 9.02], "O66": [3.53, 6.12, 5.72], "O67": [3.68, 8.76, 2.95], "O68": [2.22, 9.07, 9.74], "O69": [0.75, 8.31, 1.51], "O70": [6.37, 0.44, 5.93], "O71": [5.17, 9.58, 8.74], "O72": [8.52, 0.3, 2.54], "O73": [7.92, 9.82, 7.95], "O74": [8.43, 8.77, 0.51], "O75": [5.74, 1.76, 8.3], "O76": [0.14, 10.06, 3.44], "O77": [9.33, 5.82, 0.39], "O78": [2.75, 1.69, 7.1], "O79": [1.07, 1.89, 9.39], "O80": [8.8, 1.91, 8.52], "O81": [5.22, 4.94, 9.88], "O82": [4.89, 3.67, 7.04], "O83": [0.3, 6.75, 9.53], "O84": [6.77, 2.88, 0.52], "O85": [4.49, 2.01, 4.93], "O86": [3.97, 7.07, 8.64], "O87": [7.25, 8.35, 5.93], "O88": [0.05, 3.09, 6.8], "O89": [1.87, 8.08, 7.09], "O90": [2.86, 4.19, 8.85], "O91": [5.04, 9.78, 0.63], "O92": [2.44, 10.11, 4.85], "O93": [8.91, 0.4, 5.08], "O94": [0.57, 5.19, 2.26], "O95": [6.11, 9.78, 3.55], "O96": [9.38, 2.64, 0.97], "O97": [9.92, 8.24, 5.85], "O98": [7.6, 4.12, 8.68], "O99": [9.11, 5.48, 7.18], "O100": [8.26, 5.86, 4.7], "O101": [1.15, 1.82, 4.69], "O102": [10.25, 3.99, 9.39], "O103": [7.62, 3.04, 6.01], "O104": [1.25, 7.81, 4.33], "O105": [2.91, 6.18, 2.83], "Ti106": [1.63, 5.62, 7.78]}}, "gap_in_hse06_ev": 3.67, "gap_in_r2scan_ev": 2.52, "levels": [{"charges": "+3/+2", "above_valence_edge_in_hse06_ev": 3.33, "below_conduction_edge_in_hse06_ev": 0.35, "above_valence_edge_in_r2scan_ev": 2.26}, {"charges": "+2/+1", "above_valence_edge_in_hse06_ev": 3.33, "below_conduction_edge_in_hse06_ev": 0.35, "above_valence_edge_in_r2scan_ev": 2.76}, {"charges": "+1/0", "above_valence_edge_in_hse06_ev": null, "below_conduction_edge_in_hse06_ev": null, "notes_on_hse06": ["Here there is no value, as a carrier is spread over the cell at charge 0."]}, {"charges": "+3/+1", "above_valence_edge_in_hse06_ev": 3.33, "below_conduction_edge_in_hse06_ev": 0.35, "above_valence_edge_in_r2scan_ev": 2.51}], "vertical_levels": [{"from_charge": "+2", "to_charge": "+3", "above_valence_edge_in_hse06_ev": 1.08, "below_conduction_edge_in_hse06_ev": 2.59}, {"from_charge": "+1", "to_charge": "+2", "above_valence_edge_in_hse06_ev": 2.37, "below_conduction_edge_in_hse06_ev": 1.31}], "u_by_charge_in_hse06_ev": {"+2": 0.0}, "states_in_hse06": [{"charge": "+3", "unpaired_electrons": 1, "carriers": "on or beside the defect", "lowest_of_the_charges_tried_at_fermi_levels": "below 3.33 eV", "formation_energy_in_r2scan_ev": -8.74, "correction_included_in_hse06_ev": 2.05, "bonds_of_the_added_Ti": "O at 1.85, O at 2.03, O at 2.06, O at 2.12, O at 2.18, O at 2.51 Å", "atoms_with_most_spin": [{"atom": "Ti106", "spin": 0.91}], "unpaired_electrons_tried_in_either_method": [1], "starts": {"HSE06": 1, "r²SCAN": 8}, "largest_force_ev_per_angstrom": 0.014, "relaxed_positions_of_atoms_that_moved_over_0.15_angstrom": {"Ga4": [3.75, 7.61, 6.85], "Ga6": [1.2, 9.5, 0.27], "Ga7": [9.23, 9.3, 2.13], "Ga14": [1.26, 3.74, 10.05], "Ga15": [7.87, 7.01, 0.37], "Ga18": [3.13, 5.85, 9.63], "Ga19": [9.65, 3.98, 2.04], "Ga20": [5.77, 4.57, 0.88], "Ga21": [9.84, 1.7, 10.03], "Ga24": [1.2, 8.27, 8.46], "Ga26": [8.78, 9.48, 9.57], "Ga27": [7.02, 2.61, 9.42], "Ga28": [0.66, 6.43, 1.18], "Ga30": [8.82, 5.52, 9.1], "Ga38": [5.89, 5.69, 8.49], "Ga39": [8.83, 3.23, 7.36], "O43": [0.37, -0.09, 7.06], "O45": [-0.36, -0.04, 0.26], "O46": [7.27, 6.77, 9.17], "O49": [4.43, 3.98, 2.0], "O50": [2.0, 5.35, 0.38], "O54": [6.98, 0.93, 10.48], "O58": [0.55, 5.5, 5.48], "O59": [4.87, 8.84, 6.15], "O61": [8.04, 4.61, 2.65], "O62": [4.16, 7.03, 0.44], "O63": [6.57, 6.23, 1.36], "O65": [10.31, 8.47, 9.23], "O69": [0.9, 8.18, 1.58], "O70": [6.45, 0.55, 6.0], "O75": [5.64, 1.9, 8.33], "O77": [9.47, 5.99, 0.27], "O79": [0.87, 1.93, 9.4], "O80": [8.64, 1.91, 8.63], "O81": [4.83, 4.82, 9.74], "O83": [1.57, 6.46, 8.52], "O84": [6.92, 3.22, 0.57], "O86": [4.27, 7.02, 8.51], "O87": [7.4, 8.49, 5.88], "O88": [0.03, 3.23, 6.87], "O89": [2.17, 8.49, 6.96], "O90": [2.51, 4.13, 8.72], "O94": [0.49, 5.15, 2.52], "O97": [10.05, 8.29, 5.77], "O98": [7.5, 4.24, 8.53], "O99": [9.28, 6.01, 7.35], "O100": [8.38, 5.93, 4.78], "O101": [1.12, 1.77, 4.86], "O102": [10.24, 4.28, 8.95], "Ti106": [0.56, 5.23, 7.58]}}, {"charge": "+2", "unpaired_electrons": 0, "carriers": "on or beside the defect", "formation_energy_in_r2scan_ev": -6.48, "correction_included_in_hse06_ev": 1.04, "bonds_of_the_added_Ti": "O at 1.90, O at 1.95, O at 1.98, O at 2.05, O at 2.06, Ga at 2.59 Å", "other_minima": [{"uncorrected_energy_over_this_in_hse06_ev": 0.15, "unpaired_electrons": 2, "carriers": "some away from the defect"}], "unpaired_electrons_tried_in_either_method": [0, 2], "starts": {"HSE06": 2, "r²SCAN": 15}, "largest_force_ev_per_angstrom": 0.021, "relaxed_positions_of_atoms_that_moved_over_0.15_angstrom": {"Ga2": [0.8, 3.5, 4.95], "Ga6": [1.19, 9.49, 0.25], "Ga7": [9.23, 9.3, 2.14], "Ga10": [7.86, 6.8, 6.44], "Ga11": [5.75, 2.19, 6.4], "Ga14": [1.28, 3.77, 10.08], "Ga15": [7.88, 7.04, 0.39], "Ga18": [3.15, 5.77, 9.61], "Ga19": [9.68, 3.93, 2.1], "Ga20": [5.8, 4.59, 0.9], "Ga21": [9.8, 1.75, 9.94], "Ga23": [1.12, 1.59, 7.62], "Ga24": [1.14, 7.98, 8.54], "Ga26": [8.77, 9.49, 9.58], "Ga27": [7.03, 2.65, 9.41], "Ga28": [0.65, 6.44, 1.2], "Ga30": [8.85, 5.56, 9.1], "Ga38": [5.94, 5.73, 8.54], "Ga39": [8.73, 3.44, 7.21], "O43": [0.39, 0.02, 7.03], "O45": [-0.36, 0.01, 0.19], "O46": [7.26, 6.89, 9.18], "O49": [4.43, 4.0, 1.99], "O50": [2.03, 5.41, 0.38], "O51": [9.74, 2.92, 3.75], "O54": [7.03, 0.93, 10.44], "O58": [0.45, 5.52, 5.5], "O61": [8.1, 4.61, 2.74], "O62": [4.26, 6.97, 0.47], "O63": [6.64, 6.2, 1.41], "O65": [10.31, 8.48, 9.25], "O68": [2.29, 8.91, 9.71], "O69": [0.86, 8.2, 1.59], "O74": [8.29, 8.78, 0.58], "O75": [5.66, 1.89, 8.35], "O77": [9.47, 6.03, 0.28], "O78": [2.91, 1.49, 7.17], "O79": [0.9, 1.94, 9.43], "O80": [8.62, 2.06, 8.56], "O81": [4.91, 4.85, 9.76], "O82": [4.75, 3.72, 6.98], "O83": [1.47, 6.2, 8.38], "O84": [6.92, 3.2, 0.59], "O86": [4.2, 7.0, 8.52], "O87": [7.31, 8.52, 5.93], "O88": [0.82, 3.31, 6.84], "O89": [2.07, 8.41, 7.04], "O90": [2.68, 4.02, 8.93], "O94": [0.51, 5.13, 2.5], "O97": [9.99, 8.42, 5.72], "O98": [7.43, 4.36, 8.61], "O99": [9.33, 6.33, 7.47], "O100": [8.35, 6.04, 4.84], "O102": [10.29, 4.32, 9.01], "O103": [7.43, 2.97, 5.94], "Ti106": [0.26, 5.03, 7.41]}}, {"charge": "+1", "unpaired_electrons": 1, "carriers": "on or beside the defect", "lowest_of_the_charges_tried_at_fermi_levels": "above 3.33 eV", "formation_energy_in_r2scan_ev": -3.72, "correction_included_in_hse06_ev": 0.37, "bonds_of_the_added_Ti": "O at 1.98, O at 1.99, O at 2.13, O at 2.13, O at 2.13, Ga at 2.66 Å", "atoms_with_most_spin": [{"atom": "Ti106", "spin": 0.92}], "other_minima": [{"uncorrected_energy_over_this_in_hse06_ev": 0.86, "unpaired_electrons": 3, "carriers": "some trapped elsewhere in the film"}], "unpaired_electrons_tried_in_either_method": [1, 3], "starts": {"HSE06": 2, "r²SCAN": 16}, "largest_force_ev_per_angstrom": 0.016, "relaxed_positions_of_atoms_that_moved_over_0.15_angstrom": {"Ga2": [0.8, 3.52, 4.96], "Ga6": [1.17, 9.53, 0.25], "Ga7": [9.22, 9.29, 2.17], "Ga10": [7.87, 6.77, 6.47], "Ga11": [5.72, 2.17, 6.41], "Ga14": [1.29, 3.75, 10.09], "Ga15": [7.86, 7.06, 0.37], "Ga18": [3.12, 5.8, 9.62], "Ga19": [9.68, 3.92, 2.11], "Ga20": [5.79, 4.59, 0.9], "Ga21": [9.79, 1.81, 9.92], "Ga23": [1.11, 1.59, 7.6], "Ga24": [1.15, 8.05, 8.54], "Ga26": [8.76, 9.55, 9.6], "Ga27": [7.02, 2.66, 9.4], "Ga28": [0.64, 6.43, 1.18], "Ga30": [8.84, 5.51, 9.11], "Ga38": [5.92, 5.76, 8.57], "Ga39": [8.74, 3.42, 7.14], "O45": [-0.37, 0.06, 0.21], "O46": [7.2, 6.95, 9.19], "O49": [4.43, 4.0, 1.99], "O50": [2.04, 5.39, 0.42], "O51": [9.72, 2.92, 3.76], "O54": [7.02, 0.92, 10.44], "O58": [0.49, 5.52, 5.42], "O61": [8.09, 4.61, 2.74], "O63": [6.64, 6.21, 1.4], "O65": [10.31, 8.57, 9.24], "O69": [0.87, 8.2, 1.57], "O74": [8.3, 8.8, 0.6], "O75": [5.64, 1.89, 8.36], "O77": [9.45, 6.06, 0.27], "O78": [2.91, 1.46, 7.16], "O79": [0.91, 1.92, 9.42], "O80": [8.59, 2.06, 8.55], "O81": [4.86, 4.87, 9.78], "O82": [4.72, 3.7, 6.97], "O83": [1.51, 6.27, 8.49], "O84": [6.88, 3.18, 0.59], "O86": [4.21, 7.03, 8.53], "O87": [7.32, 8.49, 5.94], "O88": [0.83, 3.26, 6.81], "O89": [2.08, 8.41, 7.03], "O90": [2.65, 4.03, 8.91], "O94": [0.5, 5.13, 2.5], "O97": [9.99, 8.38, 5.72], "O98": [7.37, 4.39, 8.67], "O99": [9.31, 6.37, 7.54], "O100": [8.33, 6.01, 4.86], "O102": [10.26, 4.27, 9.13], "O103": [7.38, 2.92, 5.92], "Ti106": [0.32, 5.06, 7.48]}}, {"charge": "0", "unpaired_electrons": 2, "carriers": "some spread over the cell", "bonds_of_the_added_Ti": "O at 1.99, O at 2.00, O at 2.12, O at 2.13, O at 2.13, Ga at 2.65 Å", "atoms_with_most_spin": [{"atom": "Ti106", "spin": 0.96}], "unpaired_electrons_tried_in_either_method": [0, 2, 4], "starts": {"HSE06": 2, "r²SCAN": 19}, "largest_force_ev_per_angstrom": 0.034, "relaxed_positions_of_atoms_that_moved_over_0.15_angstrom": {"Ga2": [0.79, 3.53, 4.96], "Ga6": [1.15, 9.54, 0.24], "Ga7": [9.21, 9.29, 2.18], "Ga10": [7.87, 6.77, 6.47], "Ga11": [5.7, 2.18, 6.4], "Ga14": [1.27, 3.75, 10.1], "Ga15": [7.83, 7.07, 0.38], "Ga16": [7.66, 3.7, 4.28], "Ga18": [3.1, 5.81, 9.62], "Ga19": [9.66, 3.94, 2.11], "Ga20": [5.77, 4.59, 0.9], "Ga21": [9.78, 1.82, 9.91], "Ga23": [1.1, 1.59, 7.59], "Ga24": [1.13, 8.07, 8.54], "Ga26": [8.73, 9.56, 9.61], "Ga27": [7.01, 2.67, 9.39], "Ga28": [0.62, 6.44, 1.18], "Ga30": [8.83, 5.52, 9.12], "Ga38": [5.91, 5.78, 8.57], "Ga39": [8.74, 3.43, 7.13], "O45": [-0.38, 0.07, 0.21], "O46": [7.18, 6.97, 9.18], "O49": [4.41, 3.99, 1.98], "O50": [2.02, 5.38, 0.43], "O54": [7.03, 0.92, 10.43], "O57": [1.93, 2.92, 1.22], "O58": [0.49, 5.53, 5.43], "O61": [8.06, 4.61, 2.72], "O62": [4.18, 7.02, 0.45], "O63": [6.59, 6.23, 1.4], "O65": [10.29, 8.57, 9.24], "O69": [0.86, 8.21, 1.57], "O74": [8.28, 8.8, 0.61], "O75": [5.63, 1.9, 8.35], "O77": [9.43, 6.06, 0.28], "O78": [2.91, 1.46, 7.17], "O79": [0.9, 1.92, 9.42], "O80": [8.58, 2.07, 8.54], "O81": [4.84, 4.89, 9.77], "O82": [4.7, 3.71, 6.97], "O83": [1.5, 6.29, 8.5], "O84": [6.85, 3.17, 0.58], "O86": [4.2, 7.04, 8.52], "O87": [7.32, 8.5, 5.94], "O88": [0.83, 3.26, 6.81], "O89": [2.06, 8.42, 7.02], "O90": [2.63, 4.04, 8.91], "O94": [0.48, 5.15, 2.51], "O97": [9.99, 8.38, 5.73], "O98": [7.36, 4.4, 8.67], "O99": [9.3, 6.37, 7.54], "O100": [8.31, 5.98, 4.86], "O102": [10.25, 4.27, 9.13], "O103": [7.36, 2.93, 5.92], "Ti106": [0.31, 5.06, 7.5]}}]}